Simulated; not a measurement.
{"formula": "Ga7AlAs8", "space_group": "F-43m", "property": "a dopant's or impurity's charge states, levels and formation energy", "of": {"defect": "In on Al's site"}, "series": ["Guests on Al's site in Ga7AlAs8 (F-43m)", "In on Al's site in different crystals"], "results": {"r²SCAN": {"method": {"name": "r²SCAN supercell at one k-point, searched from several starting structures in PBEsol, corrected for its size, and set against HSE06's band edges, with the energies of the states that are stable or nearly so from a larger supercell of 128 atoms at four k-points", "program": "VASP 6.6.1 for the supercells and the alignment of the band edges, and our DFT code for the host's permittivities, gap in HSE06 and competing phases, with our own scripts for the search, the relaxations and the size correction", "known_error": "As it's run here, against 16 measured levels of s and p elements on a site (12 in Si or Ge), this method was 0.09 eV off on average, or 7% of the gap (34% at worst), where guessing mid-gap is 31% off. That passed our mark. It gave no value for 2 more. The tests of the method as it's run here weren't blind: the calculation, and our rules for which values count, were refined after results on those cases had been seen, though nothing was fitted to them. Formation energies were checked only for 8 interstitial 3d metals in Si, and were 0.43 eV (16%) from measured ones on average, and mostly too low.", "formation_energies": "They are VASP's, all shifted by under 0.01 eV, which is our DFT code's difference from it on single points at a charge of 0, each with its own elements. That is because VASP's PAW files here are lighter."}, "values": {"host_band_gap_in_HSE06_eV": 1.48, "stable_charges": [0], "transition_levels": [], "formation_energy_with_fermi_level_at_valence_band_top_eV": {"0": 0.17}, "formation_energy_with_fermi_level_in_mid_gap_eV": 0.17, "growth_for_these_energies": {"favours_the_defect": "most", "chemical_potentials_from_elements_at_0_K_eV": {"In": 0.0, "Al": -0.47}, "in_equilibrium_with": ["solid InAs from the Materials Project", "solid AlAs from the Materials Project"]}}, "bader_charges": {"method": "Bader's partition of r²SCAN's density in our DFT code, on VASP's structures and spins, in units of e. They are usually much smaller than formal charges.", "by_the_cell's_charge": {"0": {"guest": 0.83, "atom_that_it_replaces": 2.1, "nearest_neighbours": [{"element": "As", "count": 4, "mean_charge": -0.8, "in_the_perfect_crystal": -1.11}]}}}, "second_code": {"method": "Our DFT code repeated the stable states in r²SCAN as single points on VASP's structures and spins, with its own PAW files and its own energies of the elements. It then searched each for a lower electronic state, with the spin free and the atoms held. The structures, the band edges, any change in a larger supercell and any hydrogen-like estimate are taken from the first calculation, so those aren't checked.", "formation_energy_from_the_elements_in_mid_gap": {"VASP_eV": 0.64, "dft_eV": 0.64, "difference_as_percent": 0.2}, "search_by_charge": {"0": "It found no state more than 0.05 eV lower."}}}, "HSE06": {"method": {"name": "HSE06 supercell at one k-point, with the atoms relaxed from where r²SCAN left them after a search in PBEsol, and corrected for its size, with r²SCAN's changes of energy in a larger supercell of 128 atoms at four k-points", "program": "Our DFT code, after the semilocal runs in VASP 6.6.1, with our own scripts for the search, the relaxations and the size correction", "known_error": "As it's run here, against 18 measured levels of s and p elements on a site (13 in Si or Ge), this method was 0.08 eV off on average, or 9% of the gap (36% at worst), and mostly too high, where guessing mid-gap is 32% off. That passed our mark. The tests of the method as it's run here weren't blind: the calculation, and our rules for which values count, were refined after results on those cases had been seen, though nothing was fitted to them."}, "values": {"host_band_gap_eV": 1.48, "stable_charges": [0], "transition_levels": []}}, "DD-RSH-CAM": {"method": {"name": "DD-RSH-CAM supercell at one k-point, with the atoms relaxed from where r²SCAN left them after a search in PBEsol, and corrected for its size, with r²SCAN's changes of energy in a larger supercell of 128 atoms at four k-points", "program": "Our DFT code, after the semilocal runs in VASP 6.6.1, with our own scripts for the search, the relaxations and the size correction", "known_error": "As it's run here, against 16 measured levels of s and p elements on a site (13 in Si or Ge), this method was 0.10 eV off on average, or 10% of the gap (42% at worst), and mostly too high, where guessing mid-gap is 31% off. That passed our mark. It gave no value for 2 more. The tests of the method as it's run here weren't blind: the calculation, and our rules for which values count, were refined after results on those cases had been seen, though nothing was fitted to them."}, "values": {"host_band_gap_eV": 1.71, "stable_charges": [0], "transition_levels": []}}}, "agreement": "The functionals r²SCAN, HSE06 and DD-RSH-CAM agree that this defect stays neutral, with no donor or acceptor level. These results aren't independent: the hybrids start from r²SCAN's structures and spins, or from each other's, and try no other charge, and r²SCAN takes HSE06's band edges.", "formation_energy_from_the_elements_in_mid_gap": {"about": "The guest comes from its element at 0 K, and any atom that it replaces returns to its own, so no compound limits their chemical potentials. The Fermi level is in the middle of HSE06's gap, and each method has its own lowest charge there. The elements have r²SCAN's structures and magnetic orders in each method, but for weak moments and moves worth under 0.05 eV, and any change that r²SCAN found in a larger supercell is added in each. Unless it's noted otherwise, the r²SCAN and rev-vdW-DF2 values are VASP's, shifted by our DFT code's difference from it on single points in r²SCAN. The HSE06 value comes from the same code and supercells as its levels, with no dispersion forces. The rev-vdW-DF2 value comes from single points in VASP on r²SCAN's structures and spins, at each charge within 0.5 eV of the lowest in r²SCAN. HSE06's and rev-vdW-DF2's formation energies haven't been checked against measurements.", "r²SCAN": {"program": "VASP, shifted towards our DFT code", "charge": 0, "energy_eV": 0.64}, "HSE06": {"program": "our DFT code", "charge": 0, "energy_eV": 0.73, "by_charge_with_fermi_level_at_valence_band_top_eV": {"0": 0.73}}, "rev-vdW-DF2": {"program": "VASP, shifted towards our DFT code", "charge": 0, "energy_eV": 0.86}, "agreement": {"on_the_sign": "they agree", "spread_eV": 0.22, "spread_as_percent_of_the_mean_size": 30}}, "explaining_quantities": {"about": "These are for the first supercell, and the charges that came out stable, except those whose energy is only an estimate. Each functional relaxes from the last one's structure, and stops once it's predicted to gain under 8 meV more (16 in r²SCAN, after its first step), so distances may be a few hundredths of an Å off its own minimum, or still the last one's. One k-point can split bonds that should be equal, by as much as 6% for a soft centre in a narrow gap, and so a splitting of that size doesn't show a real distortion. A guest's move off its site may be false too. Orbitals are Kohn–Sham ones at the supercell's one k-point, which misses the band edges, and count from that functional's own valence-band top with no correction for the cell's charge, so they aren't transition levels. The nearest atoms needn't all be bonded.", "host_band_edges_on_r²SCAN's_structure_with_the_mean_potentials_aligned": {"r²SCAN": {"valence_band_top_eV": 0.0, "conduction_band_bottom_eV": 1.06}, "HSE06": {"valence_band_top_eV": -0.17, "conduction_band_bottom_eV": 1.31}}, "host_static_permittivity_in_r²SCAN_principal_values": [13.1, 13.1, 13.1], "r²SCAN": {"moments_and_shares": "within VASP's atomic spheres", "nearest_atoms_of_the_replaced_atom_Å": {"As": [2.45, 2.45, 2.45, 2.45]}, "by_charge": {"0": {"no_atom_moved_in_this_functional": true, "nearest_atoms_Å": {"As": [2.59, 2.59, 2.59, 2.59]}, "guest_off_its_site_Å": 0.02, "largest_move_of_a_host_atom_Å": 0.16, "the_cell's_moment_μB": 0, "highest_filled_orbital": {"eV": -0.18, "percent_on_the_guest": 1}, "lowest_empty_orbital": {"eV": 1.55, "percent_on_the_guest": 1}}}}, "HSE06": {"moments_and_shares": "Hirshfeld's and Voronoi's, in our DFT code", "nearest_atoms_of_the_replaced_atom_Å": {"As": [2.45, 2.45, 2.45, 2.45]}, "by_charge": {"0": {"nearest_atoms_Å": {"As": [2.57, 2.58, 2.58, 2.58]}, "guest_off_its_site_Å": 0.02, "largest_move_of_a_host_atom_Å": 0.14, "the_cell's_moment_μB": 0, "highest_filled_orbital": {"eV": -0.21, "percent_on_the_guest": 1}, "lowest_empty_orbital": {"eV": 1.97, "percent_on_the_guest": 1}}}}, "DD-RSH-CAM": {"moments_and_shares": "Hirshfeld's and Voronoi's, in our DFT code", "nearest_atoms_of_the_replaced_atom_Å": {"As": [2.44, 2.44, 2.44, 2.44]}, "by_charge": {"0": {"no_atom_moved_in_this_functional": true, "nearest_atoms_Å": {"As": [2.58, 2.59, 2.58, 2.59]}, "guest_off_its_site_Å": 0.02, "largest_move_of_a_host_atom_Å": 0.16, "the_cell's_moment_μB": 0, "highest_filled_orbital": {"eV": -0.21, "percent_on_the_guest": 1}, "lowest_empty_orbital": {"eV": 2.09, "percent_on_the_guest": 1}}}}}, "structure": {"host": {"relaxed_in": "r²SCAN", "relaxed_by": "our DFT code", "cell": {"a": 11.34}, "sites": [["Ga", "4a", 0, 0, 0], ["Ga", "24g", 0.0002, 0.25, 0.25], ["Al", "4b", 0.5, 0.5, 0.5], ["As", "16e", 0.3751, 0.3751, 0.3751], ["As", "16e", 0.875, 0.875, 0.875]], "starting_structure": "an ordered model of a disordered alloy, made by putting other elements into a structure from the Materials Project or the Crystallography Open Database and relaxing it with the learned potential PET-OMat"}, "defect_in_r²SCAN": {"supercell_vectors_Å": [[0.0, 11.34, 0.0], [-11.34, 0.0, 0.0], [0.0, 0.0, 11.34]], "the_16_nearest_atoms_from_the_guest_by_charge_Å": {"0": [["As", 1.5, 1.5, -1.5], ["As", -1.5, 1.48, 1.5], ["As", -1.5, -1.5, -1.49], ["As", 1.49, -1.5, 1.5], ["Ga", 0.0, 2.86, -2.85], ["Ga", 2.86, 0.0, -2.85], ["Ga", 2.86, 2.86, 0.0], ["Ga", -2.86, -0.01, -2.85], ["Ga", -2.86, 2.85, 0.01], ["Ga", -0.01, -2.87, -2.85], ["Ga", -0.01, 2.85, 2.87], ["Ga", 2.85, -2.87, 0.01], ["Ga", 2.85, -0.01, 2.87], ["Ga", -2.86, -2.86, 0.01], ["Ga", -0.01, -2.86, 2.87], ["Ga", -2.86, -0.01, 2.87]]}}}, "notes": {"on all the methods": ["Charges from +2 to −2 were calculated, in a supercell of 64 atoms whose images lie 11.3 Å apart. There, at one mean-value k-point, away from Γ, VASP relaxed 18 defect structures with PBEsol, and then, with r²SCAN, the best at each charge that the defect held. A relaxation stops, often at its first step in the second functional, once it is predicted to gain under 4 meV more in the first or 8 meV in the second (16 after its first step), and that gain is counted. One that runs out of steps may have up to 50 meV left. The size correction (after Kumagai and Oba) uses a static permittivity of 13.1. Of the structures in PBEsol, 4 began from random distortions, at a charge of 0. Where PBEsol left other forms near the best there, the lowest few were relaxed in r²SCAN too. That stage found no clearly lower state that is counted.", "An electron that might trap itself beside it wasn't sought.", "Only the nearest neighbours are listed, so longer bonds may be left out.", "Every value leaves out spin–orbit coupling, which in r²SCAN narrows the host's gap by 0.10 eV (10%).", "The host was relaxed with its symmetry kept. On a coarser k-mesh that both codes took, VASP's gap with the supercell's PAW files differs from our DFT code's in HSE06 by −0.015 eV (−1.0%), and in DD-RSH-CAM by −0.066 eV (−3.8%). The conduction-band bottom is set by our DFT code's gap, so depths below it from VASP's cells would change by as much against VASP's own.", "DD-RSH-CAM's share of exact exchange comes from the electronic permittivity in r²SCAN, and wasn't made self-consistent. Fitted to the screening in the random-phase approximation on r²SCAN's bands, its inverse range is 1.20 Å⁻¹.", "The search can still miss a lower structure. In 91 settled defects of a random sample, twelve further random starting structures at each charge that they held lowered the least energy at some Fermi level by over 0.1 eV in 11, in r²SCAN's first supercell. The median of those falls was 0.4 eV (17% of the gap), and the largest 1.9 eV. Counting unstable charges too, 27 of 424 states fell by over 0.1 eV. This record's values include no such further random structures.", "To scale any error here, 0.1 eV is 6.7% of this crystal's gap in HSE06. The tests and other runs of ours that the methods' notes cite mostly used earlier builds of the programs."], "on r²SCAN": ["Aligned by the mean electrostatic potential, HSE06's valence-band top lies 0.17 eV below r²SCAN's, and its conduction-band bottom 0.25 eV above r²SCAN's, whose gap is 1.06 eV with the supercell's settings. Unless it is said below, a deep level stays put while those edges move, so its depth changes by that edge's shift.", "With r²SCAN, VASP also relaxed the states that are stable or nearly so in a larger supercell, of 128 atoms whose images lie 16.0 Å apart, and corrected them likewise. That changed their energies by −0.01 eV at 0. In that cell they and the perfect crystal were last relaxed with four k-points in place of one, which by itself changed their energies by up to 0.01 eV. The results include those changes, while the structures are the first cell's. Any other charge takes the change of the nearest one that was repeated. Counting from the valence-band top, the first cell alone gave no level in the gap.", "The defect is neutral at every Fermi level, with no level in the gap.", "At a charge of 0, it has 4 As at 2.59 Å, where Al had 4 As at 2.45 Å.", "These energies put the crystal 2 meV per atom above its competing phases of other formulas, which is within the functional's error, so it is taken as level with them, which narrows the chemical potentials' range or fixes them.", "The chemical potentials rest on energies at 0 K in r²SCAN, by our DFT code, of the elements, the host and any competing phases, each relaxed within its symmetry and searched for lower magnetic states in small cells. Those phases were picked from lists of known and predicted crystals by earlier calculations and learned potentials' estimates, so one may have been missed. Unmeasured cells that seem to be only the host with a little of the guest weren't counted.", "The formation energy depends only on the difference between the two chemical potentials, and other pairs may give the same."], "on HSE06": ["Our DFT code then relaxed the perfect cell and one of the defect's structures in HSE06, on the same lattice. The perfect cell's atoms hardly moved. The valence-band top and the gap of 1.48 eV are HSE06's by our DFT code for the crystal's own cell, whose atoms were relaxed likewise, but on a k-mesh and with its symmetry kept. That hardly changed the gap.", "At each structure's end our DFT code searched for a lower electronic state, with the net spin free. The atoms were held in that search, so it can miss a state that is lower only once they have moved. For the states that count it found none more than 0.03 eV lower.", "With r²SCAN, VASP also relaxed the states that are stable or nearly so in a larger supercell, of 128 atoms whose images lie 16.0 Å apart, and corrected them likewise. That changed their energies by −0.01 eV at 0. In that cell they and the perfect crystal were last relaxed with four k-points in place of one, which by itself changed their energies by up to 0.01 eV. HSE06 wasn't run in that cell, and its energies at those charges are given the same changes. Any other charge takes the change of the nearest one that was repeated.", "The defect is neutral at every Fermi level, with no level found in the gap. No positive state was found to be stable in the gap. No negative state was found to be stable in the gap.", "Counting from the valence-band top, the study from r²SCAN's energies, in the same gap, has no level in the gap.", "At a charge of 0, it has 4 As at 2.58 Å, where Al had 4 As at 2.45 Å.", "The defect's own relaxation in HSE06 gained 0.00 eV at 0."], "on DD-RSH-CAM": ["Our DFT code then relaxed the perfect cell and one of the defect's structures in DD-RSH-CAM, on the same lattice. The perfect cell's atoms moved by up to 0.01 Å, which gained 0.00 eV, and the defect's structures were given the same moves beforehand. The valence-band top and the gap of 1.71 eV are DD-RSH-CAM's by our DFT code for the crystal's own cell, whose atoms were relaxed likewise, but on a k-mesh and with its symmetry kept. That hardly changed the gap. DD-RSH-CAM's share of exact exchange falls from 100% at short range to 9% at long range, which is the inverse of the crystal's electronic permittivity, and is half way between at 0.4 Å.", "At each structure's end our DFT code searched for a lower electronic state, with the net spin free. The atoms were held in that search, so it can miss a state that is lower only once they have moved. For the states that count it found none more than 0.03 eV lower.", "With r²SCAN, VASP also relaxed the states that are stable or nearly so in a larger supercell, of 128 atoms whose images lie 16.0 Å apart, and corrected them likewise. That changed their energies by −0.01 eV at 0. In that cell they and the perfect crystal were last relaxed with four k-points in place of one, which by itself changed their energies by up to 0.01 eV. DD-RSH-CAM wasn't run in that cell, and its energies at those charges are given the same changes. Any other charge takes the change of the nearest one that was repeated.", "The defect is neutral at every Fermi level, with no level found in the gap. No positive state was found to be stable in the gap. No negative state was found to be stable in the gap.", "Counting from the valence-band top, the study from r²SCAN's energies, in HSE06's gap of 1.5 eV, has no level in the gap.", "At a charge of 0, it has 4 As at 2.58 Å, where Al had 4 As at 2.44 Å.", "The defect's own relaxation in DD-RSH-CAM gained 0.00 eV at 0."]}, "run_times": ["HSE06 single point, with a search for lower states, in our DFT code (64 atoms): 180 s on 8 vCPUs (AMD EPYC).", "HSE06 relaxation, with a search for lower states, in our DFT code, 2 runs (64 atoms): 117 to 682 s each on 8 vCPUs (AMD EPYC, Intel Xeon).", "HSE06 band edges of the host in our DFT code, 2 runs (16 atoms): 17 to 40 s each on 16 vCPUs (AMD EPYC, Intel Xeon).", "HSE06 relaxation of the host's own cell in our DFT code (16 atoms): 37 s on 16 vCPUs (Intel Xeon).", "DD-RSH-CAM single point, with a search for lower states, in our DFT code (64 atoms): 259 s on 8 vCPUs (AMD EPYC).", "DD-RSH-CAM relaxation, with a search for lower states, in our DFT code, 2 runs (64 atoms): 169 to 341 s each on 8 vCPUs (AMD EPYC).", "DD-RSH-CAM band edges of the host in our DFT code (16 atoms): 20 s on 16 vCPUs (AMD EPYC).", "DD-RSH-CAM relaxation of the host's own cell in our DFT code (16 atoms): 61 s on 8 vCPUs (AMD EPYC).", "DD-RSH-CAM band edges of the host in our DFT code (16 atoms): 48 s on 8 vCPUs (AMD EPYC).", "HSE06 single point of a reference in our DFT code, 2 runs (1 atoms): 11 to 15 s each on 8 vCPUs (AMD EPYC).", "r²SCAN single point, with a search for lower states, in our DFT code, 2 runs (64 atoms): 52 to 80 s each on 8 vCPUs (AMD EPYC, Intel Xeon).", "r²SCAN single point of a reference in our DFT code, 2 runs (1 atoms): 2 to 3 s each on 8 vCPUs (AMD EPYC)."]}